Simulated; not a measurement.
{"formula": "Ni2Ir", "space_group": "Cm", "property": "electric field gradients and quadrupole couplings", "method": {"name": "r²SCAN", "program": "our DFT code", "known_error": "These runs use our DFT code's usual PAW data, as the ground state did."}, "notes": ["The gradients are for atoms at rest. Vzz is the tensor's principal value of largest size. A coupling is the size of eQVzz/h, for the isotope's tabulated quadrupole moment Q (Stone, IAEA, INDC(NDS)-0833, 2021). A site's number counts its element's sites in the structure's order.", "Spin–orbit coupling is left out, which can move the gradients at and beside Ir. In our tests it moved some heavy elements' by next to nothing, and Bi's in Bi₂Se₃ by over half.", "The gradients are those of the magnetic state, whose order, uneven filling of the orbitals or slight distortion can give a site a gradient or an asymmetry that the structure's symmetry forbids. Where it makes a site's atoms differ, the largest is given. An NQR line leaves out the hyperfine field of that order, which would split it.", "The remaining notes are on the crystal's structure and ground state.", "r²SCAN can give a metal moments that are too large, or that the real one lacks, and can choose the wrong order."], "caution": "Some of these results are doubtful; see the notes after them.", "structure": {"cell": {"a": 9.392, "b": 2.632, "c": 6.056, "beta": 104.7}, "sites": [["Ni", "2a", 0, 0, 0], ["Ni", "2a", 0.0542, 0, 0.6141], ["Ni", "2a", 0.3353, 0, 0.6705], ["Ni", "2a", 0.6674, 0, 0.3463], ["Ir", "2a", 0.3896, 0, 0.2846], ["Ir", "2a", 0.7194, 0, 0.9409]], "relaxed_in": "r²SCAN", "starting_structure": "a calculated one from the Alexandria database"}, "values": {"sites": {"Ni1": {"Vzz_1e21_V_per_m2": -1.29, "asymmetry": 0.55, "isotope": "61Ni", "quadrupole_coupling_size_MHz": 5.06, "highest_NQR_line_MHz": 2.66}, "Ni2": {"Vzz_1e21_V_per_m2": -0.89, "asymmetry": 0.07, "isotope": "61Ni", "quadrupole_coupling_size_MHz": 3.48, "highest_NQR_line_MHz": 1.74}, "Ni3": {"Vzz_1e21_V_per_m2": 1.63, "asymmetry": 0.95, "isotope": "61Ni", "quadrupole_coupling_size_MHz": 6.38, "highest_NQR_line_MHz": 3.64}, "Ni4": {"Vzz_1e21_V_per_m2": 0.47, "asymmetry": 0.26, "isotope": "61Ni", "quadrupole_coupling_size_MHz": 1.84, "highest_NQR_line_MHz": 0.929}, "Ir1": {"Vzz_1e21_V_per_m2": 6.43, "asymmetry": 0.47, "Vzz_axis": "at 40° to its shortest bond (to Ni)", "isotope": "191Ir", "quadrupole_coupling_size_MHz": 127, "highest_NQR_line_MHz": 65.7}, "Ir2": {"Vzz_1e21_V_per_m2": -9.15, "asymmetry": 0.57, "Vzz_axis": "along b (towards a neighbouring Ir)", "isotope": "191Ir", "quadrupole_coupling_size_MHz": 181, "highest_NQR_line_MHz": 95.0}}}, "ground_state": {"method": "r²SCAN", "program": "our DFT code", "energy_above_hull_meV_per_atom": 61, "magnetic_order": "ferromagnetic"}, "notes_on_the_results": {"notes": ["By Löwdin's projections in our DFT code, Ir1's d orbitals hold 8.00 electrons, and dxy + dx²−y² − (dxz + dyz)/2 − dz² is −0.13, with z along the axis of Vzz; Ir2's d orbitals hold 8.00 electrons, and dxy + dx²−y² − (dxz + dyz)/2 − dz² is +0.09, with z along the axis of Vzz. These counts move charge from anions to cations, so they compare only between sites with like neighbours, and to about 0.03 electron. A positive imbalance makes Vzz more positive, but uneven p orbitals, which aren't counted, often outweigh it.", "The gradient at Ir1 and Ir2 is less sure than the known error says.", "The gradient at Ni1, Ni2, Ni3 and Ni4 is less sure than the known error says. In our repeats of gradients over 0.3 × 10²¹ V/m² that passed our other checks, our DFT code's and VASP's sizes differed by over a quarter at 17 of 48 sites of Ni, against 4% of the sites of most other elements.", "At Ni1, Ni2, Ni3 and Ni4, a coarser mesh of k-points may change the gradient by up to a quarter, or by 0.04 × 10²¹ V/m² where it is small.", "Where the asymmetry is near 1, Vzz's sign and axis say little.", "The remaining notes are on the crystal's structure and ground state.", "Another structure of this formula, one from Alexandria in space group Cmcm, lies 14 meV per atom below the crystal."]}, "run_times": {"this_property": ["Our DFT code, r²SCAN single point with electric field gradients (6 atoms, 6,144 k-points, spin-polarised): 6.7 min on 16 vCPUs (Intel Xeon).", "Our DFT code, r²SCAN single point with electric field gradients on a coarser k-mesh as a check (6 atoms, 2,880 k-points, spin-polarised): 2.6 min on 16 vCPUs (Intel Xeon).", "Our DFT code, r²SCAN single point (6 atoms, 1,152 k-points, spin-polarised): 1.9 min on 16 vCPUs (AMD EPYC).", "Together these used 3.0 vCPU-hours."]}}